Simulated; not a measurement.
{"formula": "Ga4SnO7", "space_group": "Pmn2_1", "property": "point defect", "of": {"defect": "Cl on O's site", "site": ["O", "4b", 0.1425, 0.1784, 0.651]}, "method": {"name": "HSE06 supercell at one k-point, with the atoms held where r²SCAN left them after a search in PBEsol, and corrected for its size", "program": "VASP 6.6.1, with our DFT code for the band gap and the permittivities, and pydefect 0.10.1 for the correction"}, "notes": ["VASP then ran HSE06 on three of the defect's structures and on the perfect cell, with the atoms held. Those are the states that were stable in r²SCAN or might become so, and the hybrid hasn't tested any other charge. The valence-band top is the perfect cell's highest level, moved by r²SCAN's step from its k-point to the true top, and the gap of 3.9 eV is HSE06's by our DFT code. These values leave out spin–orbit coupling, which hardly changes the ground state's gap.", "The remaining notes are on the crystal's structure and ground state.", "The gap in r²SCAN is typically 20 to 30% too narrow, by our tests."], "caution": "Some of these results are doubtful; see the notes after them.", "structure": {"cell": {"a": 12.953, "b": 5.329, "c": 5.065}, "sites": [["Ga", "4b", 0.1195, 0.1704, 0], ["Ga", "4b", 0.2441, 0.681, 0.0185], ["Sn", "2a", 0, 0.6689, 0.3467], ["O", "2a", 0, 0.329, 0.1061], ["O", "4b", 0.1188, 0.8344, 0.0965], ["O", "4b", 0.1425, 0.1784, 0.651], ["O", "4b", 0.2253, 0.3591, 0.1608]], "relaxed_in": "r²SCAN", "starting_structure": "a calculated one from the Alexandria database"}, "values": {"host_band_gap_eV": 3.9, "stable_charges": [1, -1], "transition_levels": [{"charges": "+1/-1", "above_valence_band_eV": 3.08, "below_conduction_band_eV": 0.82}]}, "ground_state": {"method": "r²SCAN", "program": "our DFT code", "energy_above_hull_meV_per_atom": 95, "magnetic_order": "none"}, "notes_on_the_results": {"notes": ["Charges from +1 to −1 were calculated, in a supercell of 96 atoms whose images lie 10.7 Å apart. There, at one mean-value k-point, away from Γ, VASP relaxed 14 defect structures with PBEsol, and then, with r²SCAN, the best at each charge that the defect held. A relaxation stops, often at its first step in the second functional, once it is predicted to gain under 4 meV more in the first or 8 meV in the second, and that gain is counted. One that runs out of steps may have up to 50 meV left. The size correction (after Kumagai and Oba) uses a static permittivity of 6.7 to 10.3 by axis. Of three sites it is on the one that is lowest at a charge of +1, by 0.94 and 1.96 eV in PBEsol. Its other charges were started only there, and on another site its levels may differ. Of the four sites that O has, only three were calculated.", "As the Fermi level rises through the gap, the defect's charge goes from +1 to −1. (+1/−1) lies 3.08 eV above the valence-band top and 0.82 eV below the conduction-band bottom. It takes more than one electron at once (negative U), and there the charge 0 lies 0.68 eV higher by a hydrogen-like estimate.", "Counting from the valence-band top, the study from r²SCAN's energies, in the same gap, has (+1/−1) at 2.97 eV.", "At a charge of +1, it has 1 Ga at 2.18 Å, where O had 2 Ga at 1.79 Å (of which 1 Ga is now 3.01 Å away), and lies 0.3 Å off the site, and one Ga atom has moved 1.3 Å away from the defect's site. At a charge of −1, it has 2 Ga at 2.50 to 2.71 Å, 3 O at 2.81 to 2.90 Å and 2 Sn at 2.87 to 3.12 Å, where O had 2 Ga at 1.79 Å and 1 O at 3.06 Å (of which 1 Ga is now 3.42 Å away), and lies 2.1 Å off the site, and one O atom has moved 1.3 Å away from the defect's site.", "At a charge of −1 it has moved so far that it is really an interstitial beside a vacancy. Only the nearest neighbours are listed, so longer bonds may be left out.", "HSE06 often makes so wide a gap too narrow, by a few tenths of an eV or, in the widest, by over 2 eV, so levels may lie further from one edge or both than is given, and one just inside the true gap may be missed."], "on_the_method": {"known_error": "Twenty donors' levels were 0.13 eV from measured ones on average, but the eight deeper than 0.1 eV were 0.3 off and the worst 1.2."}}, "run_times": {"this_property": ["Our DFT code, r²SCAN single point (24 atoms, 36 k-points): 19 s on 4 vCPUs (AMD EPYC).", "Our DFT code, HSE06 single point with band energies (24 atoms, 18 k-points, bands at 1 k-point): 94 s on 16 vCPUs (AMD EPYC).", "Our DFT code, r²SCAN single point with band energies (24 atoms, 64 k-points, bands at 4 k-points): 26 s on 4 vCPUs (AMD EPYC).", "Our DFT code, r²SCAN DFPT Γ-point phonons, permittivity and Born charges with their ground state (24 atoms, 36 k-points, further k-points of its own for the field's response): 2.2 min on 16 vCPUs (AMD EPYC).", "pydefect, finite-size charge corrections, 18 runs: 2 to 5 s each on 4 vCPUs, summing to 42 s.", "Its runs, timed or not, include those on the perfect crystal, and the semilocal search for the defect's structures."]}}